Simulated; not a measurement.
{"formula": "Hf3Zr3FeBi2", "space_group": "P-62m", "property": "magnetic ground state among collinear orders", "method": {"name": "r²SCAN", "program": "dft", "known_error": "On metals of V to Ni other than oxides and halides in our tests, it told rightly whether a magnet has a net moment or is an antiferromagnet in 82 of 96, made strong magnets' net moments 14% too large on average, and gave moments to 13 of 22 that have no magnetic order. Its competing phases and elements may have used any of our builds. Put on one zero, their energies agreed within 0.13 meV per atom in nine of ten, but about one magnetic run in fifty ended in another state."}, "notes": ["The moments are spins alone, and a site's is that within a sphere whose radius is about 0.4 of its atom's shortest bond.", "The values with spin–orbit coupling rest on a further run, with no atom moved and the spins started along c. All the others leave it out.", "Plain r²SCAN's moments in the antiferromagnetic metals that we tested were about right where the measured ones are large, but 1 to 2 μB too high where those are about 2 μB or less. Plain r²SCAN also gives moments, small or large, to many metals that have no magnetic order."], "caution": "Some of these results are doubtful; see the notes after them.", "structure": {"cell": {"a": 7.82, "c": 3.72}, "sites": [["Hf", "3f", 0.2321, 0, 0], ["Zr", "3g", 0.6061, 0, 0.5], ["Fe", "1b", 0, 0, 0.5], ["Bi", "2c", "1/3", "2/3", 0]], "relaxed_in": "r²SCAN", "starting_structure": "a calculated one from the Open Quantum Materials Database"}, "values": {"magnetic_order": "antiferromagnetic", "kind_of_order_is_decided_in_this_method": false, "net_moment_μB_per_formula_unit": 0.0, "site_moments_μB": {"Hf": [0.03, -0.03], "Zr": [0.05, -0.05, 0.0], "Fe": [1.9, -1.9]}, "with_spin_orbit": {"sizes_of_spin_moments_μB": {"Fe": 1.91}}, "without_it_on_the_same_k_points": {"sizes_of_spin_moments_μB": {"Fe": 1.92}}, "list_of_orders": [{"order": "parallel spins", "energy_meV_per_magnetic_atom": 0}, {"order": "the ground state's order (spins opposed in none of the Fe–Fe pairs at 3.72 Å and 2/3 at 7.82 Å)", "energy_meV_per_magnetic_atom": 5.5}, {"order": "spins opposed in half of the Fe–Fe pairs at 3.72 Å and none at 7.82 Å", "energy_meV_per_magnetic_atom": 17.4}, {"order": "spins opposed in half of the Fe–Fe pairs at 3.72 Å and 2/3 at 7.82 Å", "energy_meV_per_magnetic_atom": 32}, {"order": "spins opposed in all of the Fe–Fe pairs at 3.72 Å and 2/3 at 7.82 Å", "energy_meV_per_magnetic_atom": 82}]}, "ground_state": {"method": "r²SCAN", "program": "dft", "energy_above_hull_meV_per_atom": 0}, "notes_on_the_results": {"notes": ["By their coarse meshes of k-points, the list's energies can be several meV off.", "The magnetic order is undecided, since the lowest states are too close to rank with confidence. One of them has a net moment of 1.8 μB per formula unit, and the values are for another. Spins are parallel out to 7.44 Å, and opposed in 2/3 of the Fe–Fe pairs at 7.82 Å and in 2/3 at 8.66 Å. The spins form alternating (100) layers, 6.8 Å apart.", "This is the lowest state found from 11 collinear starts. The list's distances and energies, per Fe, are from rougher runs with fewer k-points, on the structure relaxed from parallel spins. With the full k-points, and relaxed only where that promised a gain, this state lies 2.4 meV per Fe below parallel spins. Relaxing this order promised next to no gain, so its structure is the one to which the parallel start relaxed. The list leaves out further states, from +96 up."]}}